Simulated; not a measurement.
{"formula": "Cu2FeSbO6", "space_group": "P1", "property": "band gap and magnetic moments under pressure", "method": {"name": "r²SCAN+U (U = 2.5 eV on Fe), from cells of slightly less and more volume with the shape and atoms relaxed, at 0 K", "program": "dft", "known_error": "In our tests of r²SCAN on nine mostly stiff crystals without moments, the gap's dE/d ln V was on average 1.0 eV from the measured one and its dE/dP 7 meV per GPa, though a soft crystal's error per GPa can be many times that, and those tests say nothing of a magnet's slopes."}, "notes": ["The slopes leave out spin–orbit coupling, which can change them.", "The remaining notes are on the crystal's structure and ground state.", "r²SCAN binds monovalent Cu in oxides too weakly against divalent Cu and the metal, by about 0.1 eV for each Cu atom in our test against measurement. So it makes Cu₂O unstable against CuO and Cu, though the real one is stable.", "r²SCAN+U can choose the wrong magnetic order, or give one to a crystal that really has none."], "caution": "The crystal's structure or ground state is in some doubt; see the notes after the results.", "values": {"gap_slope_with_pressure_meV_per_GPa": -10.9, "gap_slope_with_log_volume_eV": 1.89, "least_direct_gap_slope_with_log_volume_eV": 1.67, "log_moment_slope_with_log_volume": 0.07, "hydrostatic_bulk_modulus_GPa": 173}, "structure": {"cell": {"a": 5.097, "b": 5.168, "c": 5.404, "alpha": 88.09, "beta": 62.31, "gamma": 60.48}, "sites": [["Cu", "1a", 0, 0, 0], ["Cu", "1a", 0.0161, 0.4887, 0.481], ["Fe", "1a", 0.5815, 0.2097, 0.6137], ["Sb", "1a", 0.605, 0.6977, 0.0927], ["O", "1a", 0.0987, 0.5807, 0.788], ["O", "1a", 0.116, 0.7985, 0.2981], ["O", "1a", 0.4602, 0.9393, 0.8294], ["O", "1a", 0.5337, 0.0653, 0.2826], ["O", "1a", 0.7669, 0.4369, 0.3246], ["O", "1a", 0.7759, 0.3124, 0.8121]], "relaxed_in": "r²SCAN+U (U = 2.5 eV on Fe)", "starting_structure": "a calculated one from the Alexandria database"}, "ground_state": {"method": "r²SCAN+U", "program": "dft", "energy_above_hull_meV_per_atom": 88, "band_gap_eV": 0.79, "band_gap_with_spin_orbit_eV": 0.77, "magnetic_order": "antiferromagnetic"}, "notes_on_the_results": {"notes": ["With 2% less and more volume (steps of 0.02 in ln V), and the shape and atoms relaxed, in the same magnetic order, the pressure changes by +3.71 and −3.21 GPa, which is a bulk modulus of 173 GPa. Each 1% of volume changes a by 0.27%, b by 0.24% and c by 0.29%, and the angles too.", "The r²SCAN+U gap changes by −38 meV when squeezed and by +37 meV when stretched, so dE/d ln V is 1.89 eV and dE/dP is −10.9 meV per GPa.", "The least direct gap changes by −33 meV when squeezed and by +34 meV when stretched, so its dE/d ln V is 1.67 eV and its dE/dP is −9.7 meV per GPa.", "The integral of the spin density's size, which is 0.66 μB per atom, changes by −0.14% when squeezed and by +0.14% when stretched, so d ln m/d ln V is 0.07.", "The remaining notes are on the crystal's structure and ground state.", "The crystal's relaxation began in space group R3 with 10 atoms in the primitive cell, and didn't keep that symmetry.", "Against the structure on which the magnetic orders were first compared, the lowest one's relaxation strains the crystal by up to 3.8% and shifts atoms by up to 0.14 Å.", "The crystal has moments on Cu, which has no U, and in our tests on such compounds the gap in r²SCAN+U was typically a third of HSE06's."]}, "run_times": {"this_property": ["r²SCAN+U relaxation in a fixed cell, 11 runs (20 atoms, 192 k-points, spin-polarised): from 59 s (2 steps) to 1.9 min (5 steps) on 16 vCPUs (AMD EPYC), summing to 17 min.", "r²SCAN+U single point with band energies, 3 runs (20 atoms, 192 k-points, spin-polarised): from 47 s (bands at 67 k-points) to 52 s (bands at 97 k-points) on 16 vCPUs (AMD EPYC), summing to 2.5 min.", "Together these used 5.2 vCPU-hours."]}}